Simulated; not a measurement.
{"material": "amorphous B₆₀C₁₇N₁₅H₈ at 2.468 g/cm³", "family": "covalent amorphous films", "design": {"base": "B", "second": "H", "second_percent": 8, "third": "N", "third_percent": 15, "fourth": "C", "fourth_percent": 17, "packing": 87}, "nominal_atomic_percent": {"B": 60.0, "C": 17.0, "H": 8.0, "N": 15.0}, "method": "One cell of this glass, which learned potentials quenched from the melt and DFT then relaxed. One cell's values scatter about the glass's. Springs hindered gas molecules from forming while it was hot, and where there is Si they also hinder any O from bonding to C or H. The density is an input. So fast a quench leaves far more dangling bonds than a real film has, and the composition may really crystallise or unmix. VASP then calculated the cells in r²SCAN+rVV10 at one k-point, without spin. A cell counts as relaxed if no force is over 0.15 eV/Å. A learned potential proposes how the ions follow a strain or a field, and directions in which it slides are pinned. That can leave one cell's modulus a fifth too high. The moduli are Voigt's averages, an upper bound. Neighbours are counted within 0.4 Å of the sum of their covalent radii but not across four-membered rings, and their means are over the atoms other than hydrogen. The mean bond length averages each kind of bond's median, and leaves out bonds to hydrogen. The formation energy is from the elements' crystals and molecules, whose runs had their own cutoff and k-meshes, with no correction. The electrons' responses are plain r²SCAN's. The spectrum is of independent electrons on a finer mesh, with the empty bands raised by HSE06's shift. The index is at 633 nm, from ε∞ in a finite field, with that spectrum's dispersion. A defect's absorption can pull a cell's index below √ε∞.", "check_against_measurements": {"summary": "Against measurements on deposited films, at their measured densities, this method's mean error, and its root-mean-square error in a change, were: Young's modulus 15% high and 31% (9 cases, and 4 with no value); index 31% high and 76% (10 cases, and 7 with no value); dielectric constant κ 4% low and 23% (13 cases, and 1 with no value). Over amorphous materials of all sorts, they were 1% high and 2% for 50 bond lengths, and 1% high and 13% for 53 coordination numbers. The index did no better than predicting no change. No formation energy or thermal conductivity was compared.", "properties": {"Young's modulus": {"bar": "missed, with an error in a change of 31%, against a bar of 22% and 143% for predicting no change", "least_change_taken_as_resolved": "37%"}, "dielectric constant κ": {"bar": "missed, with an error in a change of 23%, against a bar of 15% and 40% for predicting no change", "least_change_taken_as_resolved": "27%"}, "mean bond length": {"bar": "missed, with an error in a change of 2.7% among films, against a bar of 2% and 22% for predicting no change", "least_change_taken_as_resolved": "4%"}, "mean coordination number": {"bar": "missed, with an error in a change of 13% (15% among films), against a bar of 10% and 69% for predicting no change", "least_change_taken_as_resolved": "17%"}}, "failed": {"refractive index": "an error in a change of 76%, against a bar of 3.5% and 18% for predicting no change"}}, "atoms_in_the_cell": {"B": 65, "C": 18, "H": 9, "N": 16}, "density_g_per_cm3": 2.468, "youngs_modulus_gpa": 320.416, "mean_coordination": 4.343, "mean_bond_length_angstrom": 1.643, "formation_energy_ev_per_atom": -0.068, "pressure_gpa": 8.848, "bulk_modulus_gpa": 221.883, "shear_modulus_gpa": 127.218, "failures": [], "structure_from_the_learned_potential": {"cubic_cell_side_angstrom": 9.186, "positions_angstrom": {"B": [[0.345, 7.016, 7.003], [4.415, 3.033, 6.064], [3.314, 5.874, 7.297], [4.93, 7.028, 4.083], [7.324, 3.755, 7.807], [1.932, 7.804, 7.215], [8.36, 3.397, 2.164], [8.066, 5.093, 8.797], [5.021, 2.339, 2.968], [0.849, 5.387, 6.874], [1.57, 1.327, 2.733], [7.41, 8.535, 2.18], [6.493, 0.592, 4.769], [4.324, 7.745, 5.793], [5.571, 3.864, 1.257], [0.557, 8.962, 3.665], [1.1, 4.629, 3.764], [7.198, 6.598, 8.607], [1.591, 0.424, 7.14], [5.151, 0.053, 3.687], [3.67, 4.75, 4.341], [5.92, 6.435, 7.48], [7.904, 0.945, 1.55], [9.012, 4.477, 0.874], [2.605, 8.557, 4.014], [8.427, 8.277, 6.36], [9.066, 2.388, 4.403], [6.564, 6.848, 4.743], [8.426, 7.945, 8.021], [4.619, 4.219, 8.676], [1.904, 8.355, 1.49], [0.835, 2.197, 0.479], [0.343, 0.074, 8.634], [1.923, 8.765, 8.518], [0.944, 3.567, 1.997], [6.934, 8.335, 5.636], [1.04, 6.076, 1.958], [2.167, 3.966, 8.368], [3.255, 3.073, 1.257], [6.838, 8.374, 8.646], [5.357, 4.848, 6.416], [7.547, 5.771, 1.176], [8.497, 7.213, 1.775], [6.599, 2.274, 3.604], [9.011, 4.025, 7.888], [5.191, 5.872, 2.301], [0.89, 8.418, 6.043], [2.976, 1.316, 6.866], [6.32, 2.028, 0.904], [9.109, 0.562, 6.924], [5.215, 2.328, 7.489], [8.744, 6.541, 3.759], [7.605, 0.88, 8.955], [7.918, 4.859, 5.559], [6.652, 7.451, 0.954], [0.76, 7.567, 8.696], [6.845, 2.101, 8.074], [7.719, 0.773, 5.974], [6.699, 2.724, 6.359], [0.718, 2.102, 7.019], [6.833, 8.304, 3.834], [4.13, 0.557, 0.126], [5.997, 3.287, 8.88], [2.121, 3.094, 5.266], [6.557, 0.027, 0.917]], "C": [[6.388, 4.999, 1.978], [5.216, 0.839, 1.184], [5.785, 7.284, 6.143], [3.096, 7.09, 6.433], [0.808, 7.33, 1.092], [9.183, 3.624, 3.394], [1.912, 2.356, 1.643], [7.414, 1.981, 4.98], [7.302, 2.265, 2.17], [0.109, 4.292, 6.133], [8.454, 8.033, 3.237], [9.016, 1.046, 0.529], [4.104, 5.882, 3.361], [4.096, 8.349, 4.378], [4.715, 5.489, 7.784], [6.782, 4.324, 6.438], [4.09, 1.263, 7.941], [0.961, 2.963, 8.312]], "H": [[5.326, 0.886, 4.993], [4.799, 6.661, 0.425], [4.63, 7.813, 1.64], [3.219, 6.382, 2.97], [2.524, 6.729, 5.567], [3.408, 7.813, 0.127], [3.427, 2.021, 8.459], [6.748, 4.595, 2.926], [5.9, 8.579, 7.953]], "N": [[3.174, 2.312, 5.852], [1.429, 8.435, 4.734], [0.694, 2.934, 5.742], [3.336, 3.756, 9.175], [5.187, 7.026, 1.318], [0.533, 1.272, 3.698], [4.804, 0.942, 2.605], [2.165, 5.065, 7.484], [2.346, 4.158, 4.356], [7.75, 5.949, 4.632], [4.54, 4.277, 5.375], [1.179, 4.842, 1.287], [0.861, 6.017, 3.41], [2.988, 8.714, 0.397], [4.455, 3.259, 2.025], [1.944, 9.047, 2.711]]}}, "structure_relaxed_by_dft": {"cubic_cell_side_angstrom": 9.186, "positions_angstrom": {"B": [[0.361, 7.015, 7.025], [4.344, 3.014, 6.046], [3.346, 5.879, 7.344], [4.961, 7.111, 4.205], [7.333, 3.788, 7.792], [1.907, 7.845, 7.242], [8.335, 3.45, 2.169], [8.148, 5.174, 8.761], [4.933, 2.286, 3.056], [0.887, 5.392, 6.883], [1.533, 1.311, 2.7], [7.433, 8.608, 2.164], [6.59, 0.57, 4.854], [4.336, 7.79, 5.859], [5.783, 3.599, 1.436], [0.568, 8.967, 3.677], [1.107, 4.634, 3.767], [7.188, 6.581, 8.596], [1.484, 0.455, 7.191], [5.15, 0.046, 3.755], [3.672, 4.76, 4.345], [5.938, 6.363, 7.448], [7.788, 1.071, 1.536], [9.035, 4.538, 0.847], [2.588, 8.553, 4.046], [8.428, 8.127, 6.359], [9.038, 2.387, 4.378], [6.688, 6.846, 4.777], [8.45, 8.045, 8.02], [4.649, 4.086, 8.529], [1.918, 8.345, 1.479], [0.814, 2.176, 0.427], [0.354, 0.109, 8.694], [1.892, 8.807, 8.565], [0.966, 3.542, 2.003], [6.987, 8.332, 5.654], [1.114, 6.059, 1.94], [2.205, 3.947, 8.367], [3.281, 3.036, 1.255], [6.823, 8.389, 8.629], [5.366, 4.815, 6.404], [7.562, 5.791, 1.15], [8.535, 7.152, 1.762], [6.511, 2.323, 3.655], [9.018, 4.074, 7.882], [5.182, 5.845, 2.283], [0.851, 8.419, 6.049], [2.917, 1.307, 6.88], [6.249, 1.941, 0.903], [9.032, 0.475, 6.852], [5.136, 2.345, 7.462], [8.792, 6.528, 3.71], [7.399, 0.992, 8.985], [7.971, 4.858, 5.57], [6.619, 7.434, 0.92], [0.748, 7.57, 8.708], [6.842, 2.011, 7.753], [7.622, 1.227, 6.29], [6.757, 2.789, 6.213], [0.799, 2.102, 7.014], [6.851, 8.299, 3.869], [4.101, 0.539, 0.122], [6.081, 3.142, 8.78], [2.108, 3.064, 5.22], [6.468, 0.011, 0.911]], "C": [[6.396, 4.985, 1.967], [5.129, 0.812, 1.232], [5.787, 7.16, 6.043], [3.135, 7.16, 6.563], [0.849, 7.309, 1.094], [9.183, 3.637, 3.368], [1.899, 2.333, 1.617], [7.444, 2.028, 4.88], [7.172, 2.401, 2.21], [0.144, 4.297, 6.142], [8.444, 8.043, 3.191], [8.898, 1.112, 0.479], [4.161, 5.942, 3.417], [4.069, 8.397, 4.478], [4.738, 5.428, 7.783], [6.8, 4.337, 6.406], [4.072, 1.226, 7.918], [0.969, 2.973, 8.299]], "H": [[5.401, 0.854, 5.0], [4.818, 6.544, 0.389], [4.554, 7.754, 1.542], [3.268, 6.461, 3.042], [2.605, 6.798, 5.659], [3.41, 7.81, 0.045], [3.42, 1.976, 8.503], [6.763, 4.72, 2.971], [5.866, 8.504, 7.92]], "N": [[3.135, 2.255, 5.809], [1.417, 8.426, 4.748], [0.702, 2.922, 5.738], [3.391, 3.705, 9.163], [5.153, 6.976, 1.278], [0.521, 1.272, 3.683], [4.748, 0.897, 2.664], [2.204, 5.057, 7.49], [2.357, 4.138, 4.312], [7.805, 5.93, 4.605], [4.503, 4.275, 5.39], [1.209, 4.812, 1.296], [0.909, 6.023, 3.392], [2.995, 8.68, 0.389], [4.449, 3.223, 2.081], [1.957, 9.034, 2.707]]}}, "run_times": ["melt and quenches on learned NEPs in LAMMPS, and an anneal on PET-MAD-S 1.6, 6 runs (106 to 108 atoms): 6,248 to 6,884 s each on 4 vCPUs (AMD EPYC).", "r²SCAN+rVV10 relaxation in VASP, 6 runs (106 to 108 atoms): 292 to 818 s each on 16 vCPUs (AMD EPYC, Intel Xeon).", "r²SCAN response to a field in VASP, 3 runs (106 atoms): 337 to 850 s each on 16 vCPUs (AMD EPYC, Intel Xeon).", "r²SCAN+rVV10 force constants in VASP, 3 runs (106 atoms): 313 to 718 s each on 16 vCPUs (AMD EPYC).", "r²SCAN+rVV10 elastic constants in VASP, 6 runs (106 to 108 atoms): 606 to 955 s each on 16 vCPUs (AMD EPYC).", "HSE06 levels in VASP, 4 runs (106 atoms): 42 to 83 s each on 16 vCPUs (AMD EPYC).", "r²SCAN optical spectrum in VASP, 4 runs (106 atoms): 166 to 230 s each on 16 vCPUs (AMD EPYC, Intel Xeon).", "r²SCAN response to a field in VASP, with no result: 4,113 s on 16 vCPUs (AMD EPYC)."]}